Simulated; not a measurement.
{"formula": "RhSbAs", "space_group": "P2_1/c", "property": "Seebeck coefficient against doping and temperature", "of": {"carriers": "holes"}, "method": {"name": "Boltzmann equation at a constant relaxation time, on HSE06's bands with spin–orbit coupling, as our own script fitted them to its levels and r²SCAN's", "program": "The DFT code and BoltzTraP2 26.3.1", "known_error": "In our tests on 16 doped crystals with gaps under 1 eV in r²SCAN, it missed 66 measured coefficients by 20 μV/K in the median, and nine in ten by under 70."}, "notes": ["BoltzTraP2 interpolated the bands from 657 k-points that symmetry leaves distinct, and misses further points near the edges by about 2 meV.", "Each mass is that of one parabolic band with as many holes and the same conductivity or Seebeck coefficient. Those are of the holes alone, and count the undoped crystal's own among them.", "The values without an axis are for grains of all orientations side by side. In so low a symmetry the axes are the conductivity's principal ones, which are found anew at each doping and temperature.", "While one sign of carrier conducts, the coefficient depends on how the relaxation time changes with energy, and not on its length. The second set of values has scattering in proportion to the density of states, which in doped crystals missed measurements by more, nearly always falling short, and sometimes had the wrong sign.", "Doping only moves the Fermi level in the static crystal's bands, which is crude at 10²¹ per cm³. Phonon drag and polarons are left out, and whether the crystal can be so doped or so heated isn't calculated."], "caution": "Some of these results are doubtful; see the notes after them.", "values": {"net_doping_per_cm3": [1e+18, 1e+19, 1e+20, 1e+21], "seebeck_coefficient_microvolt_per_K": {"300 K": [543, 348, 173, 57], "600 K": [567, 454, 264, 99], "900 K": [142, 377, 311, 131]}, "seebeck_coefficient_with_scattering_by_density_of_states_microvolt_per_K": {"300 K": [447, 258, 108, 23], "600 K": [437, 371, 190, 50], "900 K": [20, 267, 240, 78]}, "seebeck_coefficient_by_axis_microvolt_per_K": {"best conducting": {"300 K": [542, 347, 171, 53], "600 K": [556, 450, 260, 96], "900 K": [150, 377, 307, 128]}, "second": {"300 K": [544, 349, 174, 57], "600 K": [590, 455, 263, 95], "900 K": [226, 406, 308, 126]}, "third": {"300 K": [540, 347, 178, 70], "600 K": [550, 469, 280, 117], "900 K": [-11, 322, 330, 151]}}, "conductivity_over_relaxation_time_1e18_per_ohm_m_s": {"300 K": [0.077, 0.76, 7.5, 70], "600 K": [0.083, 0.72, 7.1, 64], "900 K": [0.54, 0.86, 6.5, 57]}, "conductivity_over_relaxation_time_by_axis_1e18_per_ohm_m_s": {"best conducting": {"300 K": [0.12, 1.2, 12, 100], "600 K": [0.13, 1.1, 11, 93], "900 K": [0.81, 1.3, 9.6, 83]}, "second": {"300 K": [0.079, 0.79, 7.8, 74], "600 K": [0.085, 0.75, 7.4, 66], "900 K": [0.5, 0.86, 6.7, 58]}, "third": {"300 K": [0.032, 0.31, 3.0, 33], "600 K": [0.037, 0.32, 3.1, 32], "900 K": [0.32, 0.44, 3.1, 30]}}, "undoped_seebeck_coefficient_microvolt_per_K": {"300 K": 173, "600 K": 123, "900 K": 93}, "undoped_seebeck_coefficient_with_scattering_by_density_of_states_microvolt_per_K": {"300 K": -130, "600 K": -84, "900 K": -21}, "undoped_seebeck_coefficient_by_axis_microvolt_per_K": {"best conducting": {"300 K": 56, "600 K": 93, "900 K": 102}, "second": {"300 K": 453, "600 K": 249, "900 K": 182}, "third": {"300 K": 86, "600 K": -7, "900 K": -66}}, "undoped_conductivity_over_relaxation_time_1e18_per_ohm_m_s": {"300 K": 3.5e-05, "600 K": 0.038, "900 K": 0.53}, "undoped_conductivity_over_relaxation_time_by_axis_1e18_per_ohm_m_s": {"best conducting": {"300 K": 6e-05, "600 K": 0.061, "900 K": 0.79}, "second": {"300 K": 3e-05, "600 K": 0.034, "900 K": 0.48}, "third": {"300 K": 1.6e-05, "600 K": 0.019, "900 K": 0.32}}, "undoped_carriers_of_each_sign_per_cm3": {"300 K": 260000000000000.0, "600 K": 3e+17, "900 K": 4.7e+18}, "fermi_level_below_the_valence_band_top_eV": {"300 K": [-0.09, -0.02, 0.05, 0.21], "600 K": [-0.24, -0.12, 0.0, 0.2], "900 K": [-0.3, -0.24, -0.06, 0.17]}, "conductivity_mass_in_electron_masses": {"300 K": [0.37, 0.37, 0.38, 0.4], "600 K": [0.39, 0.39, 0.4, 0.44], "900 K": [0.43, 0.43, 0.44, 0.5]}, "seebeck_mass_in_electron_masses": {"300 K": [1.5, 1.5, 1.6, 1.9], "600 K": [1.7, 1.7, 1.8, 1.8], "900 K": [1.7, 1.7, 1.8, 1.7]}, "highest_power_factor_over_relaxation_time_1e10_W_per_m_K2_s": {"300 K": 27, "600 K": 71, "900 K": 100}, "doping_at_that_power_factor_per_cm3": {"300 K": 4e+20, "600 K": 5e+20, "900 K": 6e+20}, "seebeck_coefficient_at_that_power_factor_microvolt_per_K": {"300 K": 92, "600 K": 145, "900 K": 166}, "with_a_coefficient_of_at_least_100_microvolt_per_K": {"highest_power_factor_over_relaxation_time_1e10_W_per_m_K2_s": {"300 K": 27}, "doping_at_that_power_factor_per_cm3": {"300 K": 4e+20}, "seebeck_coefficient_at_that_power_factor_microvolt_per_K": {"300 K": 101}}, "gap_of_these_bands_eV": 0.59}, "structure": {"cell": {"a": 6.384, "b": 6.352, "c": 6.433, "beta": 114.83}, "sites": [["Rh", "4e", 0.2152, 0.008, 0.2062], ["Sb", "4e", 0.3445, 0.6285, 0.134], ["As", "4e", 0.1524, 0.1368, 0.8252]], "relaxed_in": "r²SCAN", "starting_structure": "a calculated one from the Materials Project"}, "ground_state": {"method": "r²SCAN", "program": "dft", "energy_above_hull_meV_per_atom": 0, "magnetic_order": "none"}, "notes_on_the_results": {"notes": ["The bands are r²SCAN's, corrected by a fit to HSE06's own levels at 51 k-points. Near the edges the fit misses a point that is left out of it by about 14 meV, on average.", "The bands have a gap of 0.59 eV, against a gap of 0.38 eV in r²SCAN with spin–orbit coupling. HSE06 was made self-consistent on a thin k-mesh, which can widen a narrow gap by about 0.05 eV.", "Within 0.3 eV of their top, the valence bands have maxima at a point near k = (0.36, 0, 0.27) (2 valleys), at a point near k = (0.46, 0, −0.28) (2 valleys, 0.01 eV lower), at a point near k = (0.39, 0.5, −0.58) (2 valleys, 0.03 eV lower), at a point near k = (0.4, 0.5, −0.58) (2 valleys, 0.08 eV lower) and further off at other points. Here k is in the reciprocal axes of the conventional cell. Valleys with a barrier of under 15 meV between them count as one.", "The undoped crystal's own electrons and holes change the coefficient by 10 μV/K or more up to 10¹⁸ per cm³ at 600 K and up to 10¹⁹ at 900 K, and the second set's often at heavier doping and lower temperature too. Those values hang on the gap, and on giving electrons and holes the same relaxation time.", "The undoped values hang on the gap, and the coefficient above all on the assumption that electrons and holes have the same relaxation time. At 300, 600 and 900 K the two sets disagree even in its sign, so the bands alone don't settle it. At 300 K they hold only for a perfect crystal, since a real one's defects can outnumber so few carriers. At 300 K the coefficient can be tens of μV/K off, since the sums count no state over 18 kT from the Fermi level.", "The highest power factor is sought among the dopings of 10¹⁷ to 10²¹ per cm³ that give the coefficient the carriers' own sign, and leave the Fermi level within 0.5 eV of the gap. At 300 K its coefficient is under 100 μV/K in size, so the carriers' own conduction of heat would leave a poor thermoelectric.", "The remaining notes are on the crystal's structure and ground state.", "In r²SCAN, a gap as narrow as this crystal's is often half the real one, or less."]}, "run_times": {"this_property": ["r²SCAN+SOC single point with band energies, 13 runs (12 atoms, 72 k-points): from 22 s (bands at 65 k-points) to 81 s (bands at 64 k-points) on 16 vCPUs, summing to 10 min.", "Gaussian-process model of a hybrid's correction to the bands, 4 runs: 2 to 3 s each on 4 vCPUs (AMD EPYC), summing to 10 s.", "HSE06+SOC single point with band energies, 6 runs (12 atoms, 20 k-points, light settings): from 89 s (bands at 6 k-points) to 2.5 min (bands at 9 k-points) on 32 vCPUs (Intel Xeon), summing to 13 min.", "BoltzTraP2, band interpolation and Boltzmann transport (12 atoms, 8 bands, 657 irreducible k-points): 37 s on 4 vCPUs (AMD EPYC).", "BoltzTraP2, band interpolation and search for valleys (12 atoms, 8 bands, 657 irreducible k-points): 34 s on 4 vCPUs (AMD EPYC).", "Together these used 9.5 vCPU-hours."]}}